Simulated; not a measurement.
{"property": "XPS core-level shifts at a defect", "host": "4H-SiC", "formula": "SiC", "space_group": "P6_3mc", "defect": "Cl on a site of C next to Ga on a site of Si", "symbol": "Cl_C–Ga_Si(0)", "charge": 0, "series": ["Core-level shifts of Ga in 4H-SiC", "Core-level shifts of Cl in 4H-SiC", "Core-level shifts of the host's atoms around a guest on a site of C next to Ga on a site of Si in 4H-SiC"], "method": "Every value is calculated by DFT, and not measured, in the plane-wave PAW program VASP 6.6.1. The cell has 160 sites, on a lattice from r²SCAN in our DFT code, with one mean-value k-point, a cutoff of 410 eV, a finer grid for the density than usual and the PAW files C, Cl_GW, Ga_d_GW and Si_GW. The start is the lowest state of this charge in an earlier search of many sites, shapes and spins, in r²SCAN and HSE06. Its relaxation is in the meta-GGA r²SCAN, as a closed shell. That state's bonds, charges and core levels are used to choose at most three atoms, within 5.5 Å of the defect. On that structure, r²SCAN, the screened hybrid HSE06 and the GGA PBEsol give each one's binding energy as the difference of two total energies (ΔSCF), without and with a whole core hole. Its electron leaves the cell, the valence electrons relax, and the atoms and the other core electrons are held. The hole has no spin, and there is no spin–orbit coupling. Such an energy holds a constant of the PAW file, so only its shift is given, from a reference in the same supercell. Our own code aligns each cell with the perfect one by its far atoms' core levels, and takes out the potential of a charged defect's images, as Kumagai and Oba's point charges (Phys. Rev. B 89, 195205) in the crystal's calculated static permittivity. Bader charges are from critic2, with the smooth valence density summed in the whole density's basins, so they can differ from all-electron ones. The warm-ups start from neutral atoms' density, which in a charged cell draws a harmless warning from VASP's mixer (BRMIX).", "definitions": "A positive shift is to a higher binding energy. It's that between two peaks of one sample, with one Fermi level, in the limit of few defects. A defect that moves the Fermi level also moves all the peaks together, which isn't counted. A charged defect's own potential is counted, with no screening by free carriers or by a nearby defect of the other sign. The initial-state part is from the Kohn–Sham core level in the ground state, and the screening part is the rest, which is negative where the electrons screen the hole better than at the reference. The final state is the one that an SCF with a closed shell reached, and there are no satellites, widths or intensities. Few atoms lie beside a dilute defect, so a shift doesn't show that its peak could be seen. A small v is a vacancy.", "lab_check": "This method missed its lab check, whose mark was a mean miss of 25%. On 36 shifts of a host's atom with one or two known bonds changed, r²SCAN's mean miss was 0.63 eV, or 56% of the measured shifts' mean size (59% in HSE06 and 52% in PBEsol). Of the 34 that were measured at 0.3 eV or more, it gave 33 the right sign and 1 almost no shift, but it gave the smaller shift of Si–H in silicon the wrong sign. All are lines of O, C, Si, Ge or As, so no metal's line was checked, and none was measured at a lone defect in a bulk crystal. They are of the same bond at a surface, at an interface or in a film, where its strain, screening and charge differ. Our shift was too large in 13 of the 14 where our defect was charged (mostly O–H), and too small in 15 of the 22 where it was neutral. On 6 shifts between two forms of a guest, mostly in heavily doped or implanted samples, r²SCAN's mean miss was 2.55 eV (89%), with every sign right. Most of that miss is from two shifts in SiO₂ between forms of opposite charge, which it made about 2.5 times too large.", "known_error": "In our tests in r²SCAN, a cell about twice as large moved 35 shifts at 16 charged defects by a mean 0.02 eV (1.5% of their mean size) and at most 0.08, and 12 shifts at 6 neutral ones by a mean 0.04 eV (6%) and at most 0.15, at a deep defect in silicon. A cutoff of 600 eV with harder PAW files for the light elements moved 20 shifts by a mean 0.01 eV (0.7%). Like atoms' core levels in the perfect cells differ by up to 0.04 eV, and mostly by under 0.01, so a shift of under 0.1 eV means little. Searching 61 defects again, with three times the random moves, found a lower state at 7 of their 183 stable charges (4%).", "notes": ["In our tests on a few gas molecules, the frozen core of this PAW file for Si made Si 2p shifts about 10% larger than all-electron ΔSCF's in PySCF with bonds to F or Cl, and about 20% with bonds to O."], "lines": [{"line": "Ga 2p", "atom": "Ga1", "which": "the defect's own Ga", "neighbours_in_r²SCAN": "3 C at 1.93 to 1.94 Å and 1 Cl at 2.35 Å", "Bader_charge_in_r²SCAN_e": 1.26, "against": "the line of Ga_Si(-1) in the same crystal", "shift_eV": {"r²SCAN": 1.4, "HSE06": 1.41, "PBEsol": 1.31}, "agreement_between_methods": "The three methods agree on the sign. They span 0.10 eV, or 7% of their mean size.", "parts_in_r²SCAN_eV": {"initial_state": 1.37, "screening": 0.03}, "alignment_and_images_included_in_r²SCAN_eV": 0.44, "reference_sites_in_r²SCAN": [{"neighbours": "4 C at 2.00 to 2.01 Å", "Bader_charge_e": 1.25}]}, {"line": "Cl 2p", "atom": "Cl2", "which": "the defect's own Cl", "neighbours_in_r²SCAN": "3 Si at 2.21 to 2.58 Å and 1 Ga at 2.35 Å", "Bader_charge_in_r²SCAN_e": -0.86, "against": "the line of Cl_C(+3) in the same crystal", "shift_eV": {"r²SCAN": -1.79, "HSE06": -1.79, "PBEsol": -1.73}, "agreement_between_methods": "The three methods agree on the sign. They span 0.06 eV, or 3% of their mean size.", "parts_in_r²SCAN_eV": {"initial_state": -1.85, "screening": 0.06}, "alignment_and_images_included_in_r²SCAN_eV": -0.97, "reference_sites_in_r²SCAN": [{"neighbours": "4 Si at 2.28 to 2.38 Å", "Bader_charge_e": -0.92}]}, {"line": "Si 2p", "atom": "Si8", "which": "the Si whose bonds the defect changes most, or one of several such, which is on or near a site of its own, 2.6 Å from the nearest part of the defect", "neighbours_in_r²SCAN": "3 C at 1.85 Å and 3 Si at 2.48 to 2.50 Å", "Bader_charge_in_r²SCAN_e": 2.0, "against": "the line of Si on the same kind of site in the perfect crystal", "shift_eV": {"r²SCAN": -1.14, "HSE06": -1.22, "PBEsol": -0.95}, "shift_from_the_mean_line_of_all_its_sites_eV": {"r²SCAN": -1.15, "HSE06": -1.24, "PBEsol": -0.97}, "agreement_between_methods": "The three methods agree on the sign. They span 0.27 eV, or 24% of their mean size.", "parts_in_r²SCAN_eV": {"initial_state": -0.58, "screening": -0.56}, "alignment_and_images_included_in_r²SCAN_eV": 0.09, "reference_sites_in_r²SCAN": [{"is_this_atom's": true, "share": 0.5, "neighbours": "4 C at 1.88 to 1.89 Å", "Bader_charge_e": 2.77, "shift_from_the_mean_eV": -0.02}, {"share": 0.5, "neighbours": "4 C at 1.89 to 1.90 Å", "Bader_charge_e": 2.76, "shift_from_the_mean_eV": 0.02}]}], "structure_in_r²SCAN": {"shape": "One Ga lies 0.35 Å from a 4-fold site of Si, with 3 C at 1.93 to 1.94 Å and 1 Cl at 2.35 Å. One Cl lies on a 4-fold site of C, with 3 Si at 2.21 to 2.58 Å and 1 Ga at 2.35 Å. Those two atoms are 2.35 Å apart. Of the host's other atoms, these have drawn together: Si–Si from 3.08 to 2.50 Å, Si–Si from 3.08 to 2.48 Å and Si–Si from 3.08 to 2.48 Å. The site of Si that holds Ga is of kind 2 of 2, which has 4 C at 1.89 to 1.90 Å in the perfect crystal. The site of C that holds Cl is of kind 1 of 2, which has 4 Si at 1.88 to 1.90 Å in the perfect crystal.", "largest_force_eV_per_Å": 0.04, "triplet_above_the_closed_shell_at_this_structure_and_k_point_eV": 0.75, "nearest_and_most_shifted_atoms": {"columns": "atom, x, y and z (Å from the defect's middle), Bader charge (e), and initial-state shift (eV; C 1s, Cl 2p, Ga 2p and Si 2p) from its own site in the perfect crystal, or for one of the defect's own atoms from its reference", "rows": ["Ga1 0.003 0.004 -1.174 +1.26 +1.37", "Cl2 -0.002 -0.004 1.174 -0.86 -1.85", "C3 0.001 -1.897 -1.501 -2.51 -0.22", "C4 -1.648 0.958 -1.498 -2.52 -0.14", "C5 1.655 0.960 -1.491 -2.52 -0.14", "Si6 1.821 1.064 1.815 +2.75 +1.00", "Si7 -1.827 1.072 1.822 +2.74 +0.93", "Si8 0.002 -2.463 1.959 +2.00 -0.58", "Si9 1.576 0.911 -3.361 +2.78 -0.04", "Si10 0.002 -1.810 -3.365 +2.78 -0.03", "Si11 -1.568 0.911 -3.368 +2.78 -0.02", "C12 0.000 -1.745 3.662 -2.84 +0.01", "C13 -1.556 0.910 3.622 -2.79 +0.38", "C14 1.564 0.913 3.615 -2.79 +0.42", "C15 -3.104 0.007 1.073 -2.78 +0.41", "C16 1.595 -2.664 1.043 -2.83 +0.01", "C17 3.111 0.014 1.074 -2.77 +0.42", "C18 -1.547 2.705 1.070 -2.78 +0.39", "C19 1.556 2.708 1.071 -2.77 +0.44"]}, "references": {"Cl_C(+3)": "One Cl lies on a 4-fold site of C, with 4 Si at 2.28 to 2.38 Å. The site of C that holds Cl is of kind 2 of 2, which has 4 Si at 1.89 Å in the perfect crystal.", "Ga_Si(-1)": "One Ga lies on a 4-fold site of Si, with 4 C at 2.00 to 2.01 Å. The site of Si that holds Ga is of kind 2 of 2, which has 4 C at 1.89 to 1.90 Å in the perfect crystal."}, "primitive_cell_Å": ["3.0779 0.0000 0.0000", "-1.5390 2.6655 0.0000", "0.0000 0.0000 10.0772"], "supercell_matrix": [[0, 4, 0], [2, -1, -1], [-5, -2, 0]], "nearest_image_Å": 12.3}, "run_times": ["r²SCAN relaxation in VASP, with core levels and a triplet's single point, 3 runs (160 atoms): 262 to 536 s each on 16 vCPUs (AMD EPYC, Intel Xeon).", "r²SCAN relaxation of the perfect cell in VASP, with core levels (160 atoms): 178 s on 16 vCPUs (AMD EPYC).", "r²SCAN single point in VASP, and its Bader charges in critic2, 4 runs (160 atoms): 259 to 429 s each on 16 vCPUs (AMD EPYC, Intel Xeon).", "r²SCAN single points without a core hole and with each, in VASP, from a semilocal warm-up, 5 runs (160 atoms): 252 to 878 s each on 16 vCPUs (AMD EPYC, Intel Xeon).", "HSE06 single point without a core hole, in VASP, from a semilocal warm-up, 4 runs (160 atoms): 517 to 788 s each on 16 vCPUs (AMD EPYC, Intel Xeon).", "HSE06 single point with a core hole, in VASP, from a semilocal warm-up, 9 runs (160 atoms): 405 to 798 s each on 16 vCPUs (AMD EPYC, Intel Xeon).", "PBEsol single points without a core hole and with each, in VASP, from a semilocal warm-up, 5 runs (160 atoms): 139 to 394 s each on 16 vCPUs (AMD EPYC, Intel Xeon).", "PBEsol single point without a core hole, in VASP, from a semilocal warm-up (160 atoms): 79 s on 16 vCPUs (AMD EPYC)."]}